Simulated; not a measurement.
{"formula": "Na2RuO3", "space_group": "C2/c", "property": "refractive index and optical absorption", "method": {"name": "r²SCAN by independent particles, moved to HSE06's gap, without excitons, local fields, phonons or spin–orbit coupling", "program": "dft", "known_error": "We have no test on magnets, and in our tests on 54 other crystals with direct gaps over 1.2 eV, it missed the refractive index measured below the gap by 3% on average."}, "notes": ["The onsets share the error of HSE06's gap. In our one test on a magnet of a 4d or 5d metal HSE06's gap was about 2 eV wider than the measured one, and in 44 magnetic insulators of 3d metals it missed by 0.7 eV on average.", "The remaining notes are on the crystal's structure and ground state.", "r²SCAN can choose the wrong magnetic order, or give one to a crystal that really has none."], "caution": "Some of these results are doubtful; see the notes after them.", "structure": {"cell": {"a": 5.424, "b": 9.311, "c": 10.711, "beta": 99.79}, "sites": [["Na", "4c", 0.25, 0.25, 0], ["Na", "4e", 0, 0.5854, 0.25], ["Na", "8f", 0.2386, 0.4201, 0.5012], ["Ru", "4e", 0, 0.2525, 0.25], ["Ru", "4e", 0, 0.9173, 0.25], ["O", "8f", 0.0979, 0.0852, 0.1473], ["O", "8f", 0.1438, 0.4004, 0.146], ["O", "8f", 0.1446, 0.2295, 0.6466]], "relaxed_in": "r²SCAN", "starting_structure": "a measured one from the Crystallography Open Database"}, "values": {"refractive_index_at_long_wavelengths": 2.39, "electronic_permittivity": 5.71, "refractive_index_at_589_nm": 3.5, "refractive_index_at_589_nm_by_polarisation": {"nearly perpendicular to the ab plane": 2.16, "at 30° from a": 2.89, "at 31° from b": 4.87}, "birefringence_at_long_wavelengths": 0.711, "birefringence_at_589_nm": 2.711, "abbe_number": null, "onset_of_direct_absorption_at_1_per_μm_eV": 2.15, "onset_above_band_gap_eV": 0.01, "onset_of_direct_absorption_at_10_per_μm_eV": 2.15, "direct_absorption_at_589_nm_per_μm": 0, "efficiency_of_an_ideal_solar_cell_0.5_μm_thick_by_direct_absorption_percent": 19.6}, "ground_state": {"method": "r²SCAN", "program": "dft", "energy_above_hull_meV_per_atom": 0, "magnetic_order": "antiferromagnetic"}, "notes_on_the_results": {"notes": ["Every transition is moved up by 1.46 eV, which makes the least direct gap 2.15 eV, as in HSE06. That is also its band gap, to within 0.02 eV.", "The transition across r²SCAN's least direct gap is weak: its Kane energy 2|p|²/m is 0.13 eV, as a mean over polarisations. No transition at that point up to 3.0 eV higher has a mean Kane energy of 1 eV. But absorption is strong just above that gap, so the transition across the least direct gap doesn't describe the edge.", "The polarisations' onsets lie close together: their spread, from where one reaches 1 per μm to where all do, is 0.08 eV.", "Up to 9 eV, the mean ε₂, smoothed, has 5 peaks, of which the lowest in energy and the most prominent are 9.0 at 2.4 eV, 2.1 at 3.3 eV, 4.5 at 5.0 eV and 8.2 at 7.7 eV.", "The mean index doesn't rise from 656 nm to 486, where it is 2.86 and 2.31, so it has no Abbe number.", "Sunlight (AM1.5G) offers 11.8 mA/cm² above the band gap of 2.14 eV, of which a film 500 nm thick on a mirror, with no reflection at its front, absorbs 11.6. With only the radiative loss of a perfect absorber with that gap, a film's efficiency would be 19.6%. That is as uncertain as the absorption near the edge.", "The shift exceeds the gap that it corrects, so the strength of the absorption near the edge is uncertain. Where that absorption is strong, the index is uncertain too, even at long wavelengths. In a magnet one shift for all transitions is crude, and those within an ion's own shell, which colour many such crystals, are missing. Its magnetic order, with its orbitals, has less symmetry than the given structure, and so adds to any difference between polarisations. Domains, or warmth, would average that part out.", "The remaining notes are on the crystal's structure and ground state.", "In its magnetic order, a distortion strains the crystal by up to 0.8% and shifts atoms by up to 0.05 Å, which is averaged out in the structure that is given.", "Without a U, the gap in r²SCAN of a compound with moments on an open d shell can be several times too narrow.", "The ground state leaves out spin–orbit coupling, which is strong on Ru, and can change or remove the moments, and with them the order and any gap."]}, "run_times": {"this_property": ["HSE06 single point with band energies (48 atoms, 16 k-points, bands at 5 k-points, spin-polarised): 2.2 min on 32 vCPUs (AMD EPYC).", "r²SCAN single point with independent-particle optics, 2 runs (48 atoms, 72 k-points, spin-polarised): 2.8 min (1 k-point for the optics, 99 empty bands) and 91 min (164 empty bands) on 16 vCPUs (AMD EPYC).", "Together these used 26 vCPU-hours."]}}